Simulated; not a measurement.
{"formula": "CaCr2O4", "space_group": "Pnma", "property": "phonon spectrum", "method": {"name": "harmonic phonons by finite displacements in r²SCAN+U", "program": "The DFT code for the forces and phonopy 4.13 for the interpolation, with our own scripts for the force constants and sums", "known_error": "In our tests of r²SCAN on magnetic insulators, mostly with a U, the highest optical frequency at Γ, without any longitudinal shift, was typically 1% from the measured one and at worst 35% (17 crystals), and the entropy, which lacks the spins' part, up to 22% too low (4)."}, "notes": ["The force constants are from frozen waves at 12 distinct wavevectors, on a superlattice that is at least 11 Å across.", "Its magnetic state has less symmetry than its space group, as has any distortion that comes with it, which can split modes, and where it makes two kinds of one named point, the softer is listed.", "The LO–TO splitting is from Born charges and ε∞ found by perturbation theory with PBEsol+U, on the crystal as relaxed in PBEsol+U, with a U of 2.8 eV on Cr, so the longitudinal modes and the highest frequency are less sure than the rest.", "The optical frequencies at Γ are without the shift of the longitudinal modes.", "The sums over the modes are given whether or not the crystal survives to each temperature, and leave out anharmonicity, thermal expansion and the spins' part.", "An instability between the calculated wavevectors could be missed, as could a weak one to a uniform strain.", "The Debye temperature is that of a Debye spectrum with the same mean frequency, and can lie far from the usual one, which rests on the sound waves.", "The dispersion's lines are in the reciprocal axes of the conventional cell, and run from Γ up to the wave that doubles the primitive cell. A point with * is interpolated, which is least sure for the lowest branches, and can make a real mode imaginary. At ζ = 0 the longitudinal modes have their shift for that direction. The moments make some equivalent directions unlike. Each line is only one of those, and its indices don't say which.", "Wavevectors q are in the reciprocal axes of the conventional cell.", "The remaining notes are on the crystal's structure and ground state.", "In our tests on oxides, the gap in r²SCAN with a U missed measured ones by 0.5 eV on average, and was about as often too wide as too narrow.", "r²SCAN+U can choose the wrong magnetic order, or give one to a crystal that really has none."], "values": {"has_imaginary_modes": false, "highest_frequency_cm-1": 709, "optical_frequencies_at_gamma_cm-1": [133, 133, 134, 138, 138, 161, 164, 173, 176, 189, 193, 199, 199, 201, 205, 209, 225, 230, 235, 241, 242, 246, 246, 286, 288, 302, 304, 308, 309, 323, 330, 330, 341, 350, 354, 380, 384, 389, 427, 436, 437, 440, 441, 448, 450, 454, 455, 466, 468, 472, 476, 476, 476, 479, 482, 486, 491, 493, 494, 495, 499, 502, 509, 510, 511, 524, 525, 532, 538, 555, 595, 600, 606, 611, 625, 633, 649, 665, 673, 680, 699], "highest_longitudinal_frequency_at_gamma_cm-1": 703, "frequencies_at_zone_boundary_cm-1": {"q = (0, 0, 1/2)": [71, 71, 79, 79, 132, 132, 151, 151, 163, 163, 171, 171, 175, 175, 196, 196, 203, 203, 208, 208, 236, 236, 244, 244, 257, 257, 285, 285, 293, 293, 308, 308, 329, 329, 350, 350, 354, 354, 384, 384, 412, 412, 437, 437, 440, 440, 449, 449, 454, 454, 466, 466, 476, 476, 476, 476, 480, 480, 489, 489, 492, 492, 504, 504, 508, 508, 509, 509, 526, 526, 549, 549, 595, 595, 612, 612, 626, 626, 652, 652, 672, 672, 709, 709], "q = (1/2, 0, 0)": [81, 81, 82, 82, 146, 146, 148, 148, 151, 151, 170, 170, 173, 173, 189, 189, 213, 213, 215, 215, 235, 235, 245, 245, 274, 274, 274, 274, 285, 285, 310, 310, 326, 326, 342, 342, 354, 354, 376, 376, 425, 425, 437, 437, 440, 440, 443, 443, 456, 456, 466, 466, 476, 476, 482, 482, 487, 487, 488, 488, 498, 498, 505, 505, 509, 509, 515, 515, 525, 525, 546, 546, 592, 592, 598, 598, 643, 643, 648, 648, 673, 673, 691, 691], "q = (1/2, 0, 1/2)": [108, 108, 109, 109, 113, 113, 115, 115, 180, 180, 186, 186, 188, 188, 190, 190, 205, 205, 220, 220, 227, 227, 230, 230, 238, 238, 268, 268, 307, 307, 316, 316, 329, 329, 332, 332, 372, 372, 372, 372, 427, 427, 430, 430, 440, 440, 441, 441, 456, 456, 466, 466, 476, 476, 483, 483, 485, 485, 489, 489, 500, 500, 505, 505, 508, 508, 517, 517, 525, 525, 546, 546, 593, 593, 598, 598, 639, 639, 645, 645, 688, 688, 689, 689], "q = (0, 1/2, 1/2)": [193, 193, 195, 195, 207, 207, 210, 210, 251, 251, 254, 254, 256, 256, 268, 268, 272, 272, 276, 276, 283, 283, 287, 287, 319, 319, 334, 334, 336, 336, 339, 339, 349, 349, 351, 351, 364, 364, 379, 379, 385, 385, 391, 391, 451, 451, 452, 452, 458, 458, 465, 465, 472, 472, 473, 473, 477, 477, 490, 490, 493, 493, 495, 495, 510, 510, 530, 530, 533, 533, 535, 535, 546, 546, 550, 550, 597, 597, 606, 606, 614, 614, 623, 623], "q = (0, 1/2, 0)": [193, 194, 195, 195, 207, 207, 209, 210, 245, 247, 249, 251, 259, 261, 265, 266, 267, 274, 280, 281, 283, 289, 289, 294, 320, 322, 333, 334, 335, 336, 339, 339, 342, 345, 355, 357, 369, 372, 372, 373, 382, 387, 387, 391, 448, 449, 453, 454, 455, 457, 459, 461, 468, 470, 470, 472, 488, 488, 489, 491, 493, 493, 495, 495, 511, 514, 519, 526, 529, 534, 534, 539, 547, 547, 556, 558, 598, 599, 602, 606, 612, 619, 620, 620], "q = (1/2, 1/2, 1/2)": [194, 194, 195, 195, 206, 206, 206, 206, 250, 250, 255, 255, 263, 263, 264, 264, 273, 273, 276, 276, 286, 286, 288, 288, 326, 326, 327, 327, 338, 338, 339, 339, 353, 353, 353, 353, 366, 366, 366, 366, 391, 391, 393, 393, 448, 448, 448, 448, 461, 461, 464, 464, 470, 470, 472, 472, 478, 478, 479, 479, 494, 494, 496, 496, 520, 520, 521, 521, 537, 537, 542, 542, 544, 544, 547, 547, 598, 598, 607, 607, 616, 616, 621, 621], "q = (1/2, 1/2, 0)": [194, 194, 195, 195, 206, 206, 207, 207, 244, 244, 248, 248, 264, 264, 264, 264, 278, 278, 282, 282, 289, 289, 292, 292, 323, 323, 323, 323, 338, 338, 338, 338, 356, 356, 357, 357, 364, 364, 366, 366, 389, 389, 393, 393, 447, 447, 448, 448, 455, 455, 459, 459, 469, 469, 472, 472, 482, 482, 484, 484, 496, 496, 497, 497, 515, 515, 519, 519, 534, 534, 536, 536, 552, 552, 554, 554, 599, 599, 605, 605, 616, 616, 620, 620]}, "dispersion_cm-1": {"(ζ, 0, 0)": {"ζ = 0": [0, 0, 0, 133, 133, 134, 138, 138, 161, 164, 173, 176, 189, 193, 199, 199, 201, 205, 209, 225, 230, 235, 241, 242, 246, 246, 286, 302, 304, 308, 309, 313, 323, 330, 339, 341, 352, 354, 380, 385, 389, 427, 436, 437, 440, 441, 448, 450, 454, 455, 466, 468, 476, 476, 476, 479, 482, 486, 491, 491, 493, 494, 495, 502, 507, 510, 511, 519, 524, 525, 538, 555, 595, 600, 606, 611, 625, 633, 641, 654, 667, 673, 680, 699], "ζ = 1/4*": [42, 42, 76, 116, 116, 139, 143, 146, 162, 164, 167, 181, 183, 184, 194, 200, 206, 210, 213, 222, 228, 235, 236, 243, 254, 254, 280, 293, 297, 304, 307, 319, 320, 331, 333, 345, 353, 358, 368, 380, 413, 426, 436, 438, 440, 440, 446, 448, 455, 456, 465, 467, 476, 476, 478, 483, 484, 487, 489, 491, 496, 497, 500, 504, 507, 510, 511, 517, 524, 526, 540, 553, 593, 599, 600, 602, 635, 639, 643, 654, 668, 674, 684, 697], "ζ = 1/2": [81, 81, 82, 82, 146, 146, 148, 148, 151, 151, 170, 170, 173, 173, 189, 189, 213, 213, 215, 215, 235, 235, 245, 245, 274, 274, 274, 274, 285, 285, 310, 310, 326, 326, 342, 342, 354, 354, 376, 376, 425, 425, 437, 437, 440, 440, 443, 443, 456, 456, 466, 466, 476, 476, 482, 482, 487, 487, 488, 488, 498, 498, 505, 505, 509, 509, 515, 515, 525, 525, 546, 546, 592, 592, 598, 598, 643, 643, 648, 648, 673, 673, 691, 691]}, "(0, ζ, 0)": {"ζ = 0": [0, 0, 0, 133, 133, 134, 138, 138, 161, 164, 173, 177, 189, 193, 199, 199, 205, 206, 209, 225, 230, 235, 241, 242, 246, 246, 286, 288, 302, 304, 308, 309, 323, 330, 330, 341, 350, 354, 380, 384, 389, 427, 437, 439, 440, 441, 448, 450, 455, 458, 466, 468, 472, 476, 476, 479, 482, 486, 490, 491, 493, 494, 495, 502, 506, 510, 511, 524, 525, 530, 538, 555, 595, 600, 606, 611, 625, 633, 649, 665, 673, 674, 680, 699], "ζ = 1/4": [131, 140, 175, 175, 176, 186, 186, 201, 202, 202, 217, 227, 228, 234, 237, 238, 250, 254, 257, 261, 267, 274, 276, 281, 285, 304, 304, 305, 311, 319, 319, 322, 327, 328, 334, 341, 345, 346, 360, 369, 382, 404, 407, 420, 430, 438, 442, 450, 463, 463, 464, 466, 469, 471, 479, 479, 480, 484, 489, 492, 496, 497, 502, 509, 512, 513, 514, 518, 526, 527, 550, 553, 572, 573, 574, 578, 618, 620, 622, 640, 640, 645, 658, 669], "ζ = 1/2": [193, 194, 195, 195, 207, 207, 209, 210, 245, 247, 249, 251, 259, 261, 265, 266, 267, 274, 280, 281, 283, 289, 289, 294, 320, 322, 333, 334, 335, 336, 339, 339, 342, 345, 355, 357, 369, 372, 372, 373, 382, 387, 387, 391, 448, 449, 453, 454, 455, 457, 459, 461, 468, 470, 470, 472, 488, 488, 489, 491, 493, 493, 495, 495, 511, 514, 519, 526, 529, 534, 534, 539, 547, 547, 556, 558, 598, 599, 602, 606, 612, 619, 620, 620]}, "(0, 0, ζ)": {"ζ = 0": [0, 0, 0, 133, 133, 134, 138, 138, 161, 164, 173, 176, 189, 193, 199, 199, 201, 205, 209, 225, 230, 235, 241, 242, 246, 247, 288, 302, 304, 305, 308, 309, 323, 330, 333, 341, 350, 354, 380, 384, 389, 436, 437, 437, 441, 447, 448, 450, 454, 455, 466, 468, 472, 476, 476, 476, 479, 482, 486, 491, 494, 495, 499, 502, 506, 509, 510, 511, 524, 532, 538, 555, 595, 600, 606, 611, 625, 633, 641, 649, 665, 680, 699, 702], "ζ = 1/4*": [36, 40, 68, 106, 113, 138, 144, 163, 164, 167, 172, 174, 185, 189, 191, 196, 200, 200, 211, 219, 226, 229, 240, 243, 259, 260, 285, 287, 296, 303, 307, 315, 323, 329, 340, 347, 353, 356, 379, 388, 394, 429, 436, 438, 440, 441, 449, 450, 454, 454, 466, 467, 473, 476, 476, 477, 479, 481, 487, 490, 493, 494, 502, 503, 507, 509, 509, 510, 524, 530, 543, 553, 595, 598, 608, 612, 625, 629, 645, 653, 665, 678, 705, 705], "ζ = 1/2": [71, 71, 79, 79, 132, 132, 151, 151, 163, 163, 171, 171, 175, 175, 196, 196, 203, 203, 208, 208, 236, 236, 244, 244, 257, 257, 285, 285, 293, 293, 308, 308, 329, 329, 350, 350, 354, 354, 384, 384, 412, 412, 437, 437, 440, 440, 449, 449, 454, 454, 466, 466, 476, 476, 476, 476, 480, 480, 489, 489, 492, 492, 504, 504, 508, 508, 509, 509, 526, 526, 549, 549, 595, 595, 612, 612, 626, 626, 652, 652, 672, 672, 709, 709]}}, "density_of_states": {"bin_width_cm-1": 40, "percent_of_modes": [0, 0, 1, 2, 7, 8, 10, 7, 10, 5, 4, 13, 14, 7, 3, 5, 3, 1]}, "mean_frequency_cm-1": 394, "mean_frequency_by_element_cm-1": {"Ca": 251, "Cr": 316, "O": 469}, "debye_temperature_of_the_mean_frequency_K": 756, "widest_gap_cm-1": 0, "zero_point_energy_meV_per_atom": 73.3, "vibrational_free_energy_meV_per_atom": {"50 K": 73, "100 K": 73, "200 K": 68, "298 K": 56, "600 K": -15, "1000 K": -164}, "vibrational_entropy_J_per_K_mol_atoms": {"50 K": 0.3, "100 K": 2.0, "200 K": 8.3, "298 K": 14.7, "600 K": 29.5, "1000 K": 41.6}, "isochoric_heat_capacity_J_per_K_mol_atoms": {"50 K": 0.9, "100 K": 5.0, "200 K": 13.6, "298 K": 18.4, "600 K": 23.0, "1000 K": 24.2}, "isochoric_specific_heat_at_298_K_J_per_g_K": 0.618, "mean_on_site_force_constant_N_per_m": {"Ca": 164, "Cr": 351, "O": 221}, "rms_displacement_along_one_axis_at_298_K_Å": {"Ca": 0.065, "Cr": 0.052, "O": 0.064}, "rms_displacement_along_one_axis_at_0_K_Å": {"Ca": 0.043, "Cr": 0.035, "O": 0.05}, "rms_displacement_by_axis_at_298_K_Å": {"Ca": {"a": 0.066, "b": 0.061, "c": 0.069}, "Cr": {"a": 0.053, "b": 0.052, "c": 0.052}, "O": {"a": 0.065, "b": 0.062, "c": 0.065}}}, "measured": ["Measured on CaCr2O4 (phase not stated): heat capacity 146.65 J/(mol K) (298 K).", "Measured on CaCr2O4 (phase not stated): heat capacity 146.65 J/(mol K), or 20.95 J/(K·mol of atoms) (298 K).", "Measured on CaCr2O4 (orthorhombic): standard entropy 121 J/(mol K), or 17.3 J/(K·mol of atoms).", "Measured on CaCr2O4 (phase not stated): standard entropy 125.23 J/(mol K) (298 K).", "Measured on CaCr2O4 (orthorhombic): standard entropy 121 J/(mol K)."], "structure": {"cell": {"a": 9.091, "b": 2.967, "c": 10.64}, "sites": [["Ca", "4c", 0.2404, 0.25, 0.1594], ["Cr", "4c", 0.0596, 0.25, 0.3871], ["Cr", "4c", 0.0836, 0.25, 0.8991], ["O", "4c", 0.0827, 0.25, 0.573], ["O", "4c", 0.2977, 0.25, 0.839], ["O", "4c", 0.3833, 0.25, 0.525], ["O", "4c", 0.4726, 0.25, 0.2852]], "relaxed_in": "r²SCAN+U (U = 1 eV on Cr)", "starting_structure": "a measured one from the Crystallography Open Database"}, "ground_state": {"method": "r²SCAN+U", "program": "dft", "energy_above_hull_meV_per_atom": 0, "magnetic_order": "antiferromagnetic"}, "notes_on_the_results": {"notes": ["The zone's boundary is listed only where a wave doubles the cell. The softest mode there has 50% of its kinetic energy on Cr, 31% on O and 20% on Ca, and moves the atoms mostly along a.", "The spectrum has no gap wider than 6 cm⁻¹.", "The forces are those of its calculated antiferromagnetic order at 0 K."]}, "run_times": {"this_property": ["r²SCAN+U single point, 274 runs (spin-polarised): from 28 s (56 atoms, 32 k-points) to 3.3 min (112 atoms, 16 k-points) on 16 vCPUs (AMD EPYC), summing to 7.7 h.", "PBEsol+U single point, 2 runs (56 atoms, spin-polarised): 19 s (24 k-points) and 38 s (64 k-points) on 16 vCPUs (AMD EPYC).", "PBEsol+U relaxation (56 atoms, 24 k-points, spin-polarised, 5 steps): 46 s on 16 vCPUs (Intel Xeon).", "PBEsol+U single point with band energies, 3 runs (56 atoms, 64 k-points, spin-polarised): from 48 s (bands at 9 k-points) to 2.2 min (bands at 68 k-points) on 16 vCPUs (AMD EPYC), summing to 4.2 min.", "PBEsol+U DFPT permittivity and Born charges with their ground state (56 atoms, 36 k-points, further k-points of its own for the field's response, spin-polarised): 2.5 min on 16 vCPUs (AMD EPYC).", "phonopy, phonon spectrum and thermal properties from given force constants (28 atoms): 8 s on 4 vCPUs (AMD EPYC).", "phonopy, phonon density of states from given force constants (28 atoms): 5 s on 4 vCPUs (AMD EPYC).", "phonopy, phonon dispersion from given force constants (28 atoms): 3 s on 4 vCPUs (AMD EPYC).", "Together these used 126 vCPU-hours."]}}